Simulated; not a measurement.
{"formula": "C2H9N4O4PS", "space_group": "P-1", "property": "orbital make-up of the electronic states", "method": {"name": "r²SCAN+rVV10, with Löwdin's projections of the states", "program": "our DFT code", "known_error": "In our tests on 61 crystals, our DFT code and VASP agreed within 0.05 eV on a centre and 1 point on a share nine times in ten, but another choice of orbitals often changes a share by 10 to 60% of itself, and typically moves a centre by 0.1 eV, or by 0.3 for an early metal's d and 0.7 for a metal's p."}, "notes": ["Our DFT code projects the states on free atoms' orbitals, made orthogonal by Löwdin's method, and our own script averages over energy, so counts and shares are approximate.", "A shell's centre is the mean energy of the middle 80% of its filled states, over all its element's atoms, and its marks are the means around their 10% and 90% points. Its count includes its share of the bonds, so a formally empty shell has one too.", "Energies are from the valence-band top, and states are counted down to −12 eV. A shell may have gaps between its marks, so its centre is a mean and needn't be a level. Weight in a distant band can pull a mark far out, and the centre too.", "The shares of the highest filled and the lowest empty state are means over any states that are degenerate with them. Those within 0.3 eV can differ, since a flatter band nearby can outweigh that state.", "The rest of the states lies in shells that aren't named, such as most elements' outer s, or in no orbital, as between the atoms.", "The remaining notes are on the crystal's structure and ground state.", "In a crystal of molecules, the gap in r²SCAN+rVV10 was typically 35 to 45% narrower than by G₀W₀ in our tests."], "caution": "Some of these results are doubtful; see the notes after them.", "structure": {"cell": {"a": 4.435, "b": 8.286, "c": 11.371, "alpha": 88.41, "beta": 87.47, "gamma": 87.36}, "sites": [["C", "2i", 0.1094, 0.136, 0.2498], ["C", "2i", 0.1498, 0.649, 0.6295], ["H", "2i", 0.045, 0.8979, 0.2773], ["H", "2i", 0.0717, 0.4189, 0.6933], ["H", "2i", 0.1149, 0.968, 0.6137], ["H", "2i", 0.1634, 0.375, 0.2323], ["H", "2i", 0.3023, 0.4335, 0.5657], ["H", "2i", 0.3103, 0.5932, 0.9245], ["H", "2i", 0.3106, 0.2082, 0.0943], ["H", "2i", 0.2655, 0.2415, 0.8656], ["H", "2i", 0.3642, 0.0043, 0.1305], ["P", "2i", 0.2856, 0.6583, 0.1062], ["O", "2i", 0.0253, 0.721, 0.1861], ["O", "2i", 0.1636, 0.6555, 0.9787], ["O", "2i", 0.422, 0.4969, 0.1464], ["O", "2i", 0.4679, 0.2095, 0.9029], ["N", "2i", -0.0154, 0.9895, 0.6883], ["N", "2i", 0.0376, 0.2916, 0.28], ["N", "2i", 0.1609, 0.4893, 0.6263], ["N", "2i", 0.2906, 0.1171, 0.1545], ["S", "2i", 0.3439, 0.7627, 0.5294]], "relaxed_in": "r²SCAN+rVV10", "starting_structure": "a measured one from the Crystallography Open Database"}, "values": {"filled_shells": {"C 2p": {"electrons_per_atom": 1.8, "centre_eV": -6.32, "lower_mark_eV": -9.6, "upper_mark_eV": -4.1}, "H 1s": {"electrons_per_atom": 0.4, "centre_eV": -8.09, "lower_mark_eV": -10.2, "upper_mark_eV": -5.7}, "P 3p": {"electrons_per_atom": 1.1, "centre_eV": -6.22, "lower_mark_eV": -8.9, "upper_mark_eV": -3.6}, "O 2p": {"electrons_per_atom": 5.0, "centre_eV": -3.93, "lower_mark_eV": -8.4, "upper_mark_eV": -1.7}, "N 2p": {"electrons_per_atom": 3.8, "centre_eV": -5.65, "lower_mark_eV": -9.7, "upper_mark_eV": -1.3}, "S 3p": {"electrons_per_atom": 4.4, "centre_eV": -1.13, "lower_mark_eV": -4.6, "upper_mark_eV": -0.1}}, "shares_within_0.3_eV_of_the_valence_band_top_percent": {"S 3p": 80, "N 2p": 15, "H 1s": 1, "C 2p": 1, "O 2p": 1, "the rest": 2}, "shares_within_0.3_eV_of_the_conduction_band_bottom_percent": {"C 2p": 49, "N 2p": 29, "S 3p": 13, "H 1s": 1, "the rest": 8}, "shares_of_the_highest_filled_state_percent": {"S 3p": 81, "N 2p": 14, "O 2p": 1, "H 1s": 1, "C 2p": 1, "the rest": 2}, "shares_of_the_lowest_empty_state_percent": {"C 2p": 49, "N 2p": 29, "S 3p": 11, "the rest": 10}}, "ground_state": {"method": "r²SCAN+rVV10", "program": "our DFT code", "energy_above_hull_meV_per_atom": 49, "magnetic_order": "none"}, "notes_on_the_results": {"notes": ["What a shell has below the lowest energy that is counted, as in the 2s bands of N, O and F, is left out, so its count can be short. That limit may run through a band here, so the marks and centres of H 1s may depend on it."]}, "run_times": {"this_property": ["Our DFT code, r²SCAN+rVV10 single point with density of states (42 atoms, 54 k-points, 455-point k-mesh for the density of states): 60 s on 16 vCPUs (AMD EPYC)."]}}